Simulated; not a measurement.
{"material": "amorphous SiO₂/largely crystalline HfO₂ with an oxide layer of 75% Pb and 25% Th", "family": "dipole layers between amorphous silica and largely crystalline hafnia", "design": {"dopant": "Pb", "codopant": "Th", "share": 25}, "added_cations_1e14_per_cm2": {"Pb": 5.44, "Th": 1.81}, "method": "Learned potentials made this structure. NEP89 quenched the two films, and PET-MAD relaxed them, and then, with every mass set to 25 u, melted the middle of the stack at 5000 K, held it at 3200 K for 4.5 ps, cooled it to 1400 K in 9 ps and then to 100 K, and relaxed it. r²SCAN at 500 eV (PAW, Γ point, dipole correction) then relaxed it for up to 12 steps, towards 0.12 eV/Å. Atoms tagged 0 stayed where the potentials put them, and those tagged 2 moved as one body. The undoped stacks' and crystalline oxides' values were calculated beforehand in the DFT code, with the same PAW files. A threshold shift is the vacuum step of a blank, which is the same stack with a layer of HfO₂, less this stack's.", "check_against_measurements": "This method missed its check: for six elements, differences between mean shifts were 0.32 V off, where 0.25 was allowed and predicting no change gives 0.44. That supports a large change's direction, and not its size. The other quantities are unchecked. No measured shift was compared for Pb. No measured shift was compared for Th.", "limits": "There is no silicon channel, gate metal or fixed charge, and the layer was put at the interface by hand. The potentials have no explicit long-range electrostatics. PET-MAD's energies favour large dipoles more than r²SCAN's do, so it probably exaggerates differences between layers. The slab's free faces can set its gap. The melt's height is fixed by an assumed volume for each oxide, which the added thickness mostly repeats.", "note": "This is one small glass. Its step scatters from glass to glass by 0.6 to 1.2 V, depending on the layer, so only the mean of many is a prediction. A state's shares are as the DFT code divides it among the atoms, and another division would give other shares.", "zero_of_the_shifts": "The blank only adds HfO₂ to HfO₂, which should shift nothing, yet its vacuum step lies 0.26 ± 0.05 V from that of the stack with no layer, for an unknown cause. So the zero of these shifts is unsure by about that much, and those from the blank were mostly more negative than the measured ones.", "threshold_shift_of_all_cells_V": {"mean": -0.705, "standard_error": 0.078, "cells": 128, "mean_from_the_stack_with_no_layer": -0.44}, "r2SCAN": {"vacuum_step_hafnia_less_silica_eV": 0.036, "slab_gap_eV": 3.369, "highest_filled_state_shares": {"O": 0.93, "Si": 0.0, "Hf": 0.04, "Pb": 0.02, "Th": 0.0}, "lowest_empty_state_shares": {"O": 0.37, "Si": 0.03, "Hf": 0.0, "Pb": 0.6, "Th": 0.0}, "threshold_shift_V": -1.302, "largest_force_left_eV_per_angstrom": 0.096, "dopants": {"Pb": {"effective_coordination_number": 3.65, "oxygen_bond_angstrom": 2.358, "share_of_its_oxygens_on_Si": 0.46, "share_of_its_oxygens_on_Hf": 0.71}, "Th": {"effective_coordination_number": 6.54, "oxygen_bond_angstrom": 2.364, "share_of_its_oxygens_on_Si": 0.29, "share_of_its_oxygens_on_Hf": 0.71}}, "Si_O_Si_bridges": 42, "oxygens_on_one_Si": 12, "O_O_bonds": 0}, "structure_from_the_learned_potentials": {"cell_angstrom": [10.5, 10.5, 30.0], "elements": "O O Si O O O O O O Si Si O Si Si Si O O O Si O O O Si O O O Si Si O O Si O O O Si O Si O O Si O O O O O Si O Si O Si Si O O Si Si Si O O O O O Si O O O O Si Si O O O O Hf O O Hf Hf O O Hf O O O Hf O O O O O O O O O Hf O O O Hf Hf O O Hf O Hf O O Hf O Hf O Hf O O O Hf O Hf Hf O O O O O Hf Hf O Hf Hf Hf Hf O O O O O O Hf O O O O Hf O O Pb Pb O Pb Pb O Th O O O O O O Pb Th O O Pb", "tags": "011110111000001011111011111000010110111000100010011000110110111011010101211221211111222112112222112221111222212121111222221121121111112211222222111111111111111111", "positions_angstrom": [[4.499, 5.243, 8.201], [1.871, 2.844, 10.036], [6.28, 3.192, 11.663], [0.329, 7.107, 12.746], [1.914, 0.517, 11.166], [5.368, 9.921, 8.03], [5.35, 3.99, 12.772], [8.058, 8.487, 9.691], [8.719, 6.469, 11.167], [0.792, 3.009, 8.851], [7.914, 2.068, 6.577], [8.447, 5.785, 8.71], [2.76, 0.124, 5.836], [0.438, 2.083, 6.066], [7.854, 6.827, 9.825], [2.792, 8.955, 5.423], [2.088, 5.477, 15.83], [6.84, 9.729, 11.677], [3.039, 6.016, 14.649], [8.268, 7.172, 13.652], [9.302, 8.948, 11.928], [0.823, 3.657, 5.682], [2.911, 9.763, 11.286], [5.828, 0.946, 10.016], [8.79, 0.649, 10.593], [7.948, 3.05, 11.54], [1.686, 2.071, 11.479], [3.788, 9.513, 8.224], [1.086, 4.467, 8.132], [6.609, 2.054, 5.572], [2.963, 7.455, 6.254], [3.9, 5.756, 10.715], [4.731, 3.863, 5.946], [5.93, 1.714, 12.306], [5.093, 5.325, 9.762], [4.02, 1.155, 5.418], [3.837, 3.598, 13.372], [1.517, 9.891, 13.65], [2.226, 8.403, 11.821], [8.201, 5.135, 7.253], [9.337, 1.757, 5.824], [6.716, 5.608, 6.684], [2.838, 2.635, 12.464], [8.079, 3.522, 7.281], [2.84, 0.066, 7.456], [6.01, 0.874, 8.446], [6.276, 6.477, 9.88], [5.057, 2.26, 6.104], [9.622, 5.495, 6.483], [9.242, 2.21, 10.935], [5.683, 0.343, 11.518], [3.342, 8.028, 7.731], [1.396, 0.926, 5.376], [5.08, 5.308, 6.672], [3.527, 9.756, 17.24], [9.256, 7.385, 12.411], [7.493, 1.018, 7.767], [4.955, 9.068, 16.701], [9.048, 3.217, 16.979], [1.676, 6.366, 6.271], [5.798, 3.888, 10.255], [1.274, 8.287, 13.584], [9.814, 2.926, 9.586], [4.261, 6.503, 5.873], [3.423, 9.444, 9.78], [2.99, 4.999, 13.384], [0.707, 5.04, 6.62], [8.275, 9.623, 10.894], [0.707, 1.94, 7.648], [3.974, 3.038, 14.867], [5.08, 1.998, 7.717], [3.329, 0.682, 16.497], [9.074, 4.692, 23.085], [5.581, 9.989, 20.938], [7.273, 4.975, 18.827], [3.822, 2.106, 24.19], [7.322, 2.107, 24.192], [4.306, 10.188, 12.031], [5.572, 6.055, 24.565], [9.426, 9.028, 19.22], [5.656, 3.83, 17.11], [5.831, 7.212, 19.462], [3.913, 4.19, 18.832], [6.649, 10.185, 16.933], [0.318, 8.829, 22.809], [9.075, 3.25, 24.614], [3.822, 8.828, 22.806], [7.581, 10.064, 18.751], [7.668, 9.33, 15.547], [3.826, 6.107, 22.606], [9.865, 5.844, 16.054], [5.763, 4.771, 20.959], [7.317, 8.827, 22.807], [9.067, 9.941, 23.092], [7.32, 6.108, 22.606], [9.068, 0.807, 24.564], [1.825, 5.046, 20.867], [0.12, 6.184, 20.531], [5.57, 9.945, 23.095], [7.327, 3.578, 22.798], [2.071, 3.248, 24.608], [0.631, 0.939, 20.474], [5.556, 2.022, 20.886], [3.953, 2.557, 16.862], [8.823, 7.455, 20.408], [0.323, 6.109, 22.605], [5.575, 4.695, 23.083], [5.571, 0.81, 24.571], [0.319, 7.352, 24.195], [9.098, 10.403, 20.928], [3.821, 7.353, 24.195], [2.165, 10.175, 21.021], [9.066, 8.496, 24.619], [3.202, 6.807, 18.128], [9.031, 3.751, 18.853], [6.92, 6.826, 16.115], [7.193, 6.181, 20.479], [0.321, 2.105, 24.189], [2.07, 6.053, 24.561], [3.825, 3.577, 22.796], [2.071, 0.806, 24.562], [0.318, 0.858, 22.605], [6.221, 1.392, 16.204], [7.172, 0.709, 20.506], [7.317, 7.352, 24.196], [0.045, 2.713, 19.684], [1.945, 3.779, 19.243], [2.07, 9.94, 23.09], [8.782, 7.463, 15.636], [5.731, 3.399, 19.424], [4.747, 1.671, 18.595], [9.02, 4.89, 20.862], [2.409, 2.084, 20.218], [7.638, 2.373, 19.421], [3.828, 0.858, 22.608], [2.07, 8.496, 24.618], [3.958, 0.726, 20.348], [9.458, 8.207, 17.426], [7.318, 0.858, 22.608], [0.323, 3.578, 22.794], [5.568, 8.499, 24.624], [2.074, 4.692, 23.083], [9.071, 6.055, 24.563], [5.573, 3.252, 24.61], [3.597, 7.692, 20.256], [0.376, 3.843, 15.609], [4.532, 6.204, 15.226], [1.917, 6.51, 10.565], [7.174, 3.255, 15.556], [2.566, 7.474, 14.173], [1.113, 7.058, 17.232], [2.027, 3.121, 17.283], [3.66, 9.777, 18.856], [0.258, 10.44, 18.858], [0.71, 7.773, 19.489], [2.197, 8.996, 16.722], [0.186, 8.272, 14.978], [5.846, 7.963, 14.36], [5.241, 6.135, 17.486], [0.277, 5.134, 18.719], [0.086, 2.239, 11.922], [0.826, 0.01, 15.616]]}, "structure_after_r2SCAN": {"cell_angstrom": [10.5, 10.5, 30.0], "elements": "O O Si O O O O O O Si Si O Si Si Si O O O Si O O O Si O O O Si Si O O Si O O O Si O Si O O Si O O O O O Si O Si O Si Si O O Si Si Si O O O O O Si O O O O Si Si O O O O Hf O O Hf Hf O O Hf O O O Hf O O O O O O O O O Hf O O O Hf Hf O O Hf O Hf O O Hf O Hf O Hf O O O Hf O Hf Hf O O O O O Hf Hf O Hf Hf Hf Hf O O O O O O Hf O O O O Hf O O Pb Pb O Pb Pb O Th O O O O O O Pb Th O O Pb", "tags": "011110111000001011111011111000010110111000100010011000110110111011010101211221211111222112112222112221111222212121111222221121121111112211222222111111111111111111", "positions_angstrom": [[4.499, 5.243, 8.201], [1.895, 2.827, 10.01], [6.346, 3.192, 11.662], [0.416, 7.104, 12.73], [1.957, 0.513, 11.164], [5.368, 9.921, 8.03], [5.417, 3.984, 12.763], [8.108, 8.49, 9.696], [8.764, 6.478, 11.17], [0.792, 3.009, 8.851], [7.914, 2.068, 6.577], [8.447, 5.785, 8.71], [2.76, 0.124, 5.836], [0.438, 2.083, 6.066], [7.885, 6.833, 9.839], [2.792, 8.955, 5.423], [2.222, 5.484, 15.848], [6.893, 9.733, 11.669], [3.168, 6.005, 14.66], [8.386, 7.143, 13.68], [9.354, 8.94, 11.938], [0.823, 3.657, 5.682], [2.957, 9.758, 11.297], [5.858, 0.949, 10.013], [8.851, 0.648, 10.6], [8.011, 3.053, 11.546], [1.745, 2.069, 11.468], [3.788, 9.513, 8.224], [1.086, 4.467, 8.132], [6.609, 2.054, 5.572], [2.963, 7.455, 6.254], [3.949, 5.738, 10.728], [4.731, 3.863, 5.946], [6.006, 1.709, 12.298], [5.131, 5.32, 9.766], [4.02, 1.155, 5.418], [3.916, 3.57, 13.382], [1.65, 9.865, 13.637], [2.293, 8.379, 11.787], [8.201, 5.135, 7.253], [9.337, 1.757, 5.824], [6.716, 5.608, 6.684], [2.917, 2.638, 12.429], [8.079, 3.522, 7.281], [2.84, 0.066, 7.456], [6.01, 0.874, 8.446], [6.304, 6.485, 9.879], [5.057, 2.26, 6.104], [9.622, 5.495, 6.483], [9.295, 2.21, 10.947], [5.732, 0.342, 11.518], [3.342, 8.028, 7.731], [1.396, 0.926, 5.376], [5.08, 5.308, 6.672], [3.692, 9.749, 17.246], [9.336, 7.375, 12.419], [7.493, 1.018, 7.767], [5.118, 9.063, 16.706], [9.181, 3.229, 17.02], [1.676, 6.366, 6.271], [5.867, 3.891, 10.244], [1.38, 8.264, 13.6], [9.828, 2.929, 9.584], [4.261, 6.503, 5.873], [3.447, 9.469, 9.774], [3.08, 4.973, 13.406], [0.707, 5.04, 6.62], [8.334, 9.621, 10.905], [0.707, 1.94, 7.648], [4.07, 2.986, 14.862], [5.08, 1.998, 7.717], [3.49, 0.678, 16.503], [9.228, 4.7, 23.117], [5.729, 9.989, 20.962], [7.416, 4.956, 18.856], [3.976, 2.113, 24.223], [7.476, 2.114, 24.225], [4.355, 10.195, 12.025], [5.725, 6.062, 24.598], [9.59, 9.034, 19.25], [5.787, 3.83, 17.094], [5.992, 7.201, 19.472], [4.069, 4.186, 18.861], [6.833, 10.144, 16.956], [0.472, 8.837, 22.841], [9.229, 3.258, 24.647], [3.976, 8.836, 22.838], [7.748, 10.05, 18.776], [7.855, 9.335, 15.552], [3.98, 6.114, 22.639], [9.998, 5.835, 16.113], [5.919, 4.771, 20.993], [7.47, 8.835, 22.84], [9.221, 9.949, 23.124], [7.474, 6.116, 22.639], [9.222, 0.814, 24.597], [1.981, 5.049, 20.9], [0.268, 6.183, 20.572], [5.724, 9.952, 23.127], [7.481, 3.586, 22.831], [2.225, 3.255, 24.641], [0.784, 0.939, 20.508], [5.707, 2.01, 20.913], [4.081, 2.562, 16.892], [8.974, 7.444, 20.414], [0.476, 6.116, 22.638], [5.729, 4.702, 23.116], [5.725, 0.817, 24.604], [0.473, 7.359, 24.227], [9.26, 10.389, 20.957], [3.975, 7.36, 24.227], [2.322, 10.174, 21.045], [9.22, 8.504, 24.652], [3.357, 6.796, 18.169], [9.182, 3.743, 18.901], [7.054, 6.856, 16.147], [7.35, 6.171, 20.505], [0.474, 2.113, 24.221], [2.224, 6.06, 24.594], [3.978, 3.584, 22.829], [2.224, 0.814, 24.594], [0.472, 0.865, 22.638], [6.462, 1.369, 16.271], [7.326, 0.693, 20.534], [7.471, 7.36, 24.228], [0.201, 2.711, 19.715], [2.105, 3.782, 19.296], [2.224, 9.947, 23.122], [8.936, 7.452, 15.671], [5.881, 3.391, 19.478], [4.866, 1.687, 18.624], [9.171, 4.886, 20.892], [2.558, 2.089, 20.262], [7.792, 2.367, 19.468], [3.982, 0.865, 22.64], [2.224, 8.503, 24.65], [4.099, 0.722, 20.369], [9.633, 8.214, 17.444], [7.472, 0.866, 22.641], [0.476, 3.585, 22.827], [5.721, 8.507, 24.656], [2.228, 4.699, 23.116], [9.225, 6.062, 24.596], [5.727, 3.26, 24.642], [3.771, 7.71, 20.285], [0.504, 3.829, 15.654], [4.668, 6.187, 15.224], [1.955, 6.46, 10.634], [7.337, 3.255, 15.582], [2.691, 7.444, 14.131], [1.27, 7.036, 17.298], [2.166, 3.127, 17.32], [3.814, 9.78, 18.86], [0.42, 10.444, 18.886], [0.867, 7.768, 19.524], [2.375, 8.967, 16.711], [0.325, 8.245, 14.979], [5.992, 7.957, 14.39], [5.386, 6.118, 17.504], [0.43, 5.139, 18.756], [0.148, 2.252, 11.912], [1.008, -0.005, 15.64]]}, "run_times": ["melt and quench of 2 cells with the learned potential PET-MAD, 64 runs (162 atoms): 2,107 to 6,017 s each on 4 vCPUs (AMD EPYC, Intel Xeon).", "r²SCAN relaxation, 128 runs (162 atoms): 150 to 1,161 s each on 16 vCPUs (AMD EPYC, Intel Xeon).", "HSE06 single point, 4 runs (162 atoms): 513 to 1,019 s each on 16 vCPUs (AMD EPYC, Intel Xeon)."]}